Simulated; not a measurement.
{"formula": "YMo2SbO9", "space_group": "C2/c", "property": "infrared spectrum", "method": {"name": "r²SCAN, from the harmonic vibrations at Γ and the Born charges", "program": "dft", "known_error": "In our tests of r²SCAN on 200 measured infrared and Raman lines of 41 crystals, half of the frequencies were within 1.6% and nine in ten within 7%, soft ones worst, but no intensity was compared with a measurement."}, "notes": ["By symmetry, the optical modes are 38Ag + 40Bg, seen in Raman spectra alone; and 37Au + 38Bu, seen in infrared spectra alone.", "Only a few kinds of bond are examined in naming a mode's motion, so it may also stretch others.", "The lines are at their harmonic, transverse frequencies. Stability away from Γ wasn't calculated. Intensities are areas, averaged over directions and for a mole of the formula as it's written. A relative one has the largest as 100, and is null where symmetry forbids the line. Brackets give the direction of the field that is absorbed. Only the main shares of the kinetic energy are given.", "The values leave out spin–orbit coupling.", "The remaining notes are on the crystal's structure and ground state.", "In a wide-gap oxide of Ti, V, Nb, Ta, Mo or W, the gap in r²SCAN is typically 0 to 15% below the measured edge of absorption, by our tests."], "caution": "Some of these results are doubtful; see the notes after them.", "values": {"infrared_active_lines": 75, "strongest_line_cm-1": 897, "its_intensity_km_per_mol": 1745, "total_intensity_km_per_mol": 11439, "highest_polar_longitudinal_frequency_cm-1": 996, "lines": [{"frequency_cm-1": 59, "symmetry": "Bg", "relative_intensity": null, "raman_active": true, "kinetic_energy": "O 77%", "motion": "bends Mo₄Sb₂O₁₈ groups"}, {"frequency_cm-1": 59, "symmetry": "Ag", "relative_intensity": null, "raman_active": true, "kinetic_energy": "O 75%, Mo 17%", "motion": "bends Mo₄Sb₂O₁₈ groups"}, {"frequency_cm-1": 62, "symmetry": "Au (∥ b)", "relative_intensity": 0, "raman_active": false, "kinetic_energy": "O 50%, Mo 24%", "motion": "bends Mo₄Sb₂O₁₈ groups"}, {"frequency_cm-1": 64, "symmetry": "Au (∥ b)", "relative_intensity": 0, "raman_active": false, "kinetic_energy": "Sb 53%, O 26%, Mo 20%", "motion": "shifts Mo₄Sb₂O₁₈ groups"}, {"frequency_cm-1": 66, "symmetry": "Bu (⊥ b)", "relative_intensity": 0, "raman_active": false, "kinetic_energy": "O 34%, Sb 34%, Mo 29%", "motion": "bends Mo₄Sb₂O₁₈ groups"}, {"frequency_cm-1": 68, "symmetry": "Bg", "relative_intensity": null, "raman_active": true, "kinetic_energy": "O 57%, Mo 29%", "motion": "bends Mo₄Sb₂O₁₈ groups"}, {"frequency_cm-1": 77, "symmetry": "Au (∥ b)", "relative_intensity": 0, "raman_active": false, "kinetic_energy": "Sb 59%, O 19%, Mo 18%"}, {"frequency_cm-1": 77, "symmetry": "Bg", "relative_intensity": null, "raman_active": true, "kinetic_energy": "O 59%, Mo 35%", "motion": "turns Mo₄Sb₂O₁₈ groups"}, {"frequency_cm-1": 78, "symmetry": "Bu (⊥ b)", "relative_intensity": 0, "raman_active": false, "kinetic_energy": "Sb 35%, O 31%, Mo 27%", "motion": "bends Mo₄Sb₂O₁₈ groups"}, {"frequency_cm-1": 79, "symmetry": "Ag", "relative_intensity": null, "raman_active": true, "kinetic_energy": "O 59%, Mo 28%", "motion": "bends Mo₄Sb₂O₁₈ groups"}, {"frequency_cm-1": 82, "symmetry": "Bu (⊥ b)", "relative_intensity": 1, "raman_active": false, "kinetic_energy": "O 49%, Mo 44%", "motion": "bends Mo₄Sb₂O₁₈ groups"}, {"frequency_cm-1": 83, "symmetry": "Ag", "relative_intensity": null, "raman_active": true, "kinetic_energy": "O 49%, Mo 22%, Sb 20%", "motion": "bends Mo₄Sb₂O₁₈ groups"}, {"frequency_cm-1": 88, "symmetry": "Bg", "relative_intensity": null, "raman_active": true, "kinetic_energy": "O 31%, Sb 29%, Mo 26%", "motion": "bends Mo₄Sb₂O₁₈ groups"}, {"frequency_cm-1": 91, "symmetry": "Bg", "relative_intensity": null, "raman_active": true, "kinetic_energy": "Mo 41%, O 37%, Sb 16%", "motion": "bends Mo₄Sb₂O₁₈ groups"}, {"frequency_cm-1": 93, "symmetry": "Bg", "relative_intensity": null, "raman_active": true, "kinetic_energy": "Sb 34%, O 27%, Mo 25%"}, {"frequency_cm-1": 95, "symmetry": "Ag", "relative_intensity": null, "raman_active": true, "kinetic_energy": "O 38%, Mo 26%, Sb 24%", "motion": "bends Mo₄Sb₂O₁₈ groups"}, {"frequency_cm-1": 97, "symmetry": "Au (∥ b)", "relative_intensity": 1, "raman_active": false, "kinetic_energy": "O 46%, Mo 32%, Sb 20%", "motion": "bends Mo₄Sb₂O₁₈ groups"}, {"frequency_cm-1": 100, "symmetry": "Bu (⊥ b)", "relative_intensity": 2, "raman_active": false, "kinetic_energy": "Sb 37%, O 28%, Y 20%", "motion": "bends Mo₄Sb₂O₁₈ groups"}, {"frequency_cm-1": 101, "symmetry": "Ag", "relative_intensity": null, "raman_active": true, "kinetic_energy": "Sb 42%, O 42%, Mo 15%", "motion": "bends Mo₄Sb₂O₁₈ groups"}, {"frequency_cm-1": 102, "symmetry": "Bu (⊥ b)", "relative_intensity": 0, "raman_active": false, "kinetic_energy": "O 59%, Mo 25%", "motion": "bends Mo₄Sb₂O₁₈ groups"}, {"frequency_cm-1": 108, "symmetry": "Au (∥ b)", "relative_intensity": 0, "raman_active": false, "kinetic_energy": "O 62%, Mo 26%", "motion": "bends Mo₄Sb₂O₁₈ groups"}, {"frequency_cm-1": 110, "symmetry": "Bu (⊥ b)", "relative_intensity": 2, "raman_active": false, "kinetic_energy": "Mo 38%, O 34%, Sb 20%", "motion": "bends Mo₄Sb₂O₁₈ groups"}, {"frequency_cm-1": 112, "symmetry": "Bg", "relative_intensity": null, "raman_active": true, "kinetic_energy": "O 40%, Mo 32%, Sb 16%", "motion": "bends Mo₄Sb₂O₁₈ groups"}, {"frequency_cm-1": 114, "symmetry": "Ag", "relative_intensity": null, "raman_active": true, "kinetic_energy": "Mo 43%, O 32%"}, {"frequency_cm-1": 116, "symmetry": "Au (∥ b)", "relative_intensity": 1, "raman_active": false, "kinetic_energy": "Mo 51%, O 41%", "motion": "bends Mo₄Sb₂O₁₈ groups"}, {"frequency_cm-1": 117, "symmetry": "Bg", "relative_intensity": null, "raman_active": true, "kinetic_energy": "Mo 43%, O 28%, Y 17%"}, {"frequency_cm-1": 117, "symmetry": "Ag", "relative_intensity": null, "raman_active": true, "kinetic_energy": "O 42%, Mo 31%, Sb 22%", "motion": "bends Mo₄Sb₂O₁₈ groups"}, {"frequency_cm-1": 123, "symmetry": "Bu (⊥ b)", "relative_intensity": 0, "raman_active": false, "kinetic_energy": "O 77%", "motion": "bends Mo₄Sb₂O₁₈ groups"}, {"frequency_cm-1": 126, "symmetry": "Ag", "relative_intensity": null, "raman_active": true, "kinetic_energy": "Mo 37%, O 36%, Sb 17%", "motion": "bends Mo₄Sb₂O₁₈ groups"}, {"frequency_cm-1": 127, "symmetry": "Bu (⊥ b)", "relative_intensity": 0, "raman_active": false, "kinetic_energy": "O 63%, Mo 17%", "motion": "bends Mo₄Sb₂O₁₈ groups"}, {"frequency_cm-1": 129, "symmetry": "Bg", "relative_intensity": null, "raman_active": true, "kinetic_energy": "O 52%, Mo 36%", "motion": "bends Mo₄Sb₂O₁₈ groups"}, {"frequency_cm-1": 129, "symmetry": "Au (∥ b)", "relative_intensity": 2, "raman_active": false, "kinetic_energy": "O 43%, Mo 37%, Sb 20%", "motion": "bends Mo₄Sb₂O₁₈ groups"}, {"frequency_cm-1": 138, "symmetry": "Bu (⊥ b)", "relative_intensity": 3, "raman_active": false, "kinetic_energy": "O 66%, Mo 18%", "motion": "bends Mo₄Sb₂O₁₈ groups"}, {"frequency_cm-1": 142, "symmetry": "Ag", "relative_intensity": null, "raman_active": true, "kinetic_energy": "Mo 50%, O 46%", "motion": "bends Mo₄Sb₂O₁₈ groups"}, {"frequency_cm-1": 145, "symmetry": "Au (∥ b)", "relative_intensity": 0, "raman_active": false, "kinetic_energy": "O 69%, Mo 25%", "motion": "bends Mo₄Sb₂O₁₈ groups"}, {"frequency_cm-1": 149, "symmetry": "Bg", "relative_intensity": null, "raman_active": true, "kinetic_energy": "O 45%, Y 42%"}, {"frequency_cm-1": 149, "symmetry": "Ag", "relative_intensity": null, "raman_active": true, "kinetic_energy": "O 66%, Mo 26%", "motion": "bends Mo₄Sb₂O₁₈ groups"}, {"frequency_cm-1": 159, "symmetry": "Bu (⊥ b)", "relative_intensity": 4, "raman_active": false, "kinetic_energy": "Y 42%, O 41%"}, {"frequency_cm-1": 161, "symmetry": "Bg", "relative_intensity": null, "raman_active": true, "kinetic_energy": "O 71%, Y 22%", "motion": "bends Mo₄Sb₂O₁₈ groups"}, {"frequency_cm-1": 168, "symmetry": "Au (∥ b)", "relative_intensity": 0, "raman_active": false, "kinetic_energy": "O 40%, Mo 35%, Y 18%"}, {"frequency_cm-1": 170, "symmetry": "Bg", "relative_intensity": null, "raman_active": true, "kinetic_energy": "O 42%, Y 38%"}, {"frequency_cm-1": 171, "symmetry": "Au (∥ b)", "relative_intensity": 8, "raman_active": false, "kinetic_energy": "O 58%, Mo 17%", "motion": "bends Mo₄Sb₂O₁₈ groups"}, {"frequency_cm-1": 173, "symmetry": "Au (∥ b)", "relative_intensity": 5, "raman_active": false, "kinetic_energy": "O 49%, Y 31%", "motion": "bends Mo₄Sb₂O₁₈ groups"}, {"frequency_cm-1": 176, "symmetry": "Ag", "relative_intensity": null, "raman_active": true, "kinetic_energy": "O 84%", "motion": "bends Mo₄Sb₂O₁₈ groups"}, {"frequency_cm-1": 176, "symmetry": "Bu (⊥ b)", "relative_intensity": 16, "raman_active": false, "kinetic_energy": "Y 56%, O 28%"}, {"frequency_cm-1": 177, "symmetry": "Bg", "relative_intensity": null, "raman_active": true, "kinetic_energy": "O 45%, Y 31%", "motion": "bends Mo₄Sb₂O₁₈ groups"}, {"frequency_cm-1": 182, "symmetry": "Bu (⊥ b)", "relative_intensity": 8, "raman_active": false, "kinetic_energy": "Y 62%, O 26%"}, {"frequency_cm-1": 183, "symmetry": "Ag", "relative_intensity": null, "raman_active": true, "kinetic_energy": "Y 55%, O 29%"}, {"frequency_cm-1": 189, "symmetry": "Ag", "relative_intensity": null, "raman_active": true, "kinetic_energy": "O 57%, Y 28%", "motion": "bends Mo₄Sb₂O₁₈ groups"}, {"frequency_cm-1": 189, "symmetry": "Bg", "relative_intensity": null, "raman_active": true, "kinetic_energy": "Y 68%, O 18%"}, {"frequency_cm-1": 192, "symmetry": "Au (∥ b)", "relative_intensity": 0, "raman_active": false, "kinetic_energy": "O 85%", "motion": "bends Mo₄Sb₂O₁₈ groups"}, {"frequency_cm-1": 194, "symmetry": "Bu (⊥ b)", "relative_intensity": 7, "raman_active": false, "kinetic_energy": "Y 62%, O 27%"}, {"frequency_cm-1": 196, "symmetry": "Au (∥ b)", "relative_intensity": 4, "raman_active": false, "kinetic_energy": "Y 50%, O 41%"}, {"frequency_cm-1": 196, "symmetry": "Ag", "relative_intensity": null, "raman_active": true, "kinetic_energy": "O 54%, Y 24%, Mo 15%", "motion": "bends Mo₄Sb₂O₁₈ groups"}, {"frequency_cm-1": 200, "symmetry": "Bg", "relative_intensity": null, "raman_active": true, "kinetic_energy": "O 85%", "motion": "bends Mo₄Sb₂O₁₈ groups"}, {"frequency_cm-1": 206, "symmetry": "Bg", "relative_intensity": null, "raman_active": true, "kinetic_energy": "O 57%, Y 27%, Mo 15%", "motion": "bends Mo₄Sb₂O₁₈ groups"}, {"frequency_cm-1": 209, "symmetry": "Bu (⊥ b)", "relative_intensity": 7, "raman_active": false, "kinetic_energy": "O 55%, Y 32%", "motion": "bends Mo₄Sb₂O₁₈ groups"}, {"frequency_cm-1": 210, "symmetry": "Bu (⊥ b)", "relative_intensity": 10, "raman_active": false, "kinetic_energy": "O 61%, Y 28%", "motion": "bends Mo₄Sb₂O₁₈ groups"}, {"frequency_cm-1": 214, "symmetry": "Bg", "relative_intensity": null, "raman_active": true, "kinetic_energy": "O 53%, Y 20%, Mo 18%", "motion": "bends Mo₄Sb₂O₁₈ groups"}, {"frequency_cm-1": 224, "symmetry": "Au (∥ b)", "relative_intensity": 0, "raman_active": false, "kinetic_energy": "O 55%, Y 23%", "motion": "bends Mo₄Sb₂O₁₈ groups"}, {"frequency_cm-1": 231, "symmetry": "Au (∥ b)", "relative_intensity": 0, "raman_active": false, "kinetic_energy": "O 83%", "motion": "bends Mo₄Sb₂O₁₈ groups"}, {"frequency_cm-1": 231, "symmetry": "Ag", "relative_intensity": null, "raman_active": true, "kinetic_energy": "O 42%, Sb 37%, Mo 20%", "motion": "bends Mo₄Sb₂O₁₈ groups"}, {"frequency_cm-1": 233, "symmetry": "Bg", "relative_intensity": null, "raman_active": true, "kinetic_energy": "O 45%, Sb 31%, Y 19%", "motion": "bends Mo₄Sb₂O₁₈ groups"}, {"frequency_cm-1": 235, "symmetry": "Bg", "relative_intensity": null, "raman_active": true, "kinetic_energy": "O 49%, Mo 23%, Sb 20%", "motion": "bends Mo₄Sb₂O₁₈ groups"}, {"frequency_cm-1": 239, "symmetry": "Bu (⊥ b)", "relative_intensity": 8, "raman_active": false, "kinetic_energy": "O 81%", "motion": "bends Mo₄Sb₂O₁₈ groups"}, {"frequency_cm-1": 240, "symmetry": "Bu (⊥ b)", "relative_intensity": 1, "raman_active": false, "kinetic_energy": "O 70%", "motion": "bends Mo₄Sb₂O₁₈ groups"}, {"frequency_cm-1": 240, "symmetry": "Ag", "relative_intensity": null, "raman_active": true, "kinetic_energy": "O 86%", "motion": "bends Mo₄Sb₂O₁₈ groups"}, {"frequency_cm-1": 249, "symmetry": "Ag", "relative_intensity": null, "raman_active": true, "kinetic_energy": "Sb 63%, O 24%", "motion": "bends Mo₄Sb₂O₁₈ groups"}, {"frequency_cm-1": 251, "symmetry": "Bg", "relative_intensity": null, "raman_active": true, "kinetic_energy": "Sb 57%, O 25%", "motion": "bends Mo₄Sb₂O₁₈ groups"}, {"frequency_cm-1": 253, "symmetry": "Au (∥ b)", "relative_intensity": 3, "raman_active": false, "kinetic_energy": "O 83%", "motion": "bends Mo₄Sb₂O₁₈ groups"}, {"frequency_cm-1": 260, "symmetry": "Ag", "relative_intensity": null, "raman_active": true, "kinetic_energy": "O 89%", "motion": "bends Mo₄Sb₂O₁₈ groups"}, {"frequency_cm-1": 261, "symmetry": "Bu (⊥ b)", "relative_intensity": 3, "raman_active": false, "kinetic_energy": "O 80%", "motion": "bends Mo₄Sb₂O₁₈ groups"}, {"frequency_cm-1": 271, "symmetry": "Ag", "relative_intensity": null, "raman_active": true, "kinetic_energy": "O 74%", "motion": "bends Mo₄Sb₂O₁₈ groups"}, {"frequency_cm-1": 274, "symmetry": "Bg", "relative_intensity": null, "raman_active": true, "kinetic_energy": "O 89%", "motion": "bends Mo₄Sb₂O₁₈ groups"}, {"frequency_cm-1": 275, "symmetry": "Au (∥ b)", "relative_intensity": 0, "raman_active": false, "kinetic_energy": "O 83%", "motion": "bends Mo₄Sb₂O₁₈ groups"}, {"frequency_cm-1": 278, "symmetry": "Bu (⊥ b)", "relative_intensity": 0, "raman_active": false, "kinetic_energy": "O 89%", "motion": "bends Mo₄Sb₂O₁₈ groups"}, {"frequency_cm-1": 286, "symmetry": "Ag", "relative_intensity": null, "raman_active": true, "kinetic_energy": "O 85%", "motion": "bends Mo₄Sb₂O₁₈ groups"}, {"frequency_cm-1": 289, "symmetry": "Au (∥ b)", "relative_intensity": 5, "raman_active": false, "kinetic_energy": "O 92%", "motion": "bends Mo₄Sb₂O₁₈ groups"}, {"frequency_cm-1": 299, "symmetry": "Au (∥ b)", "relative_intensity": 0, "raman_active": false, "kinetic_energy": "O 87%", "motion": "bends Mo₄Sb₂O₁₈ groups"}, {"frequency_cm-1": 301, "symmetry": "Bu (⊥ b)", "relative_intensity": 0, "raman_active": false, "kinetic_energy": "O 96%", "motion": "bends Mo₄Sb₂O₁₈ groups"}, {"frequency_cm-1": 304, "symmetry": "Au (∥ b)", "relative_intensity": 8, "raman_active": false, "kinetic_energy": "O 89%", "motion": "bends Mo₄Sb₂O₁₈ groups"}, {"frequency_cm-1": 304, "symmetry": "Bg", "relative_intensity": null, "raman_active": true, "kinetic_energy": "O 85%", "motion": "bends Mo₄Sb₂O₁₈ groups"}, {"frequency_cm-1": 304, "symmetry": "Ag", "relative_intensity": null, "raman_active": true, "kinetic_energy": "O 88%", "motion": "bends Mo₄Sb₂O₁₈ groups"}, {"frequency_cm-1": 305, "symmetry": "Bu (⊥ b)", "relative_intensity": 7, "raman_active": false, "kinetic_energy": "O 80%", "motion": "bends Mo₄Sb₂O₁₈ groups"}, {"frequency_cm-1": 308, "symmetry": "Bg", "relative_intensity": null, "raman_active": true, "kinetic_energy": "O 91%", "motion": "bends Mo₄Sb₂O₁₈ groups"}, {"frequency_cm-1": 309, "symmetry": "Bu (⊥ b)", "relative_intensity": 5, "raman_active": false, "kinetic_energy": "O 81%, Mo 17%", "motion": "bends Mo₄Sb₂O₁₈ groups"}, {"frequency_cm-1": 309, "symmetry": "Au (∥ b)", "relative_intensity": 0, "raman_active": false, "kinetic_energy": "O 85%", "motion": "bends Mo₄Sb₂O₁₈ groups"}, {"frequency_cm-1": 323, "symmetry": "Bg", "relative_intensity": null, "raman_active": true, "kinetic_energy": "O 89%", "motion": "bends Mo₄Sb₂O₁₈ groups"}, {"frequency_cm-1": 323, "symmetry": "Ag", "relative_intensity": null, "raman_active": true, "kinetic_energy": "O 89%", "motion": "bends Mo₄Sb₂O₁₈ groups"}, {"frequency_cm-1": 325, "symmetry": "Bu (⊥ b)", "relative_intensity": 0, "raman_active": false, "kinetic_energy": "O 94%", "motion": "bends Mo₄Sb₂O₁₈ groups"}, {"frequency_cm-1": 332, "symmetry": "Bg", "relative_intensity": null, "raman_active": true, "kinetic_energy": "O 89%", "motion": "bends Mo₄Sb₂O₁₈ groups"}, {"frequency_cm-1": 336, "symmetry": "Au (∥ b)", "relative_intensity": 3, "raman_active": false, "kinetic_energy": "O 83%, Mo 16%", "motion": "bends Mo₄Sb₂O₁₈ groups"}, {"frequency_cm-1": 338, "symmetry": "Bu (⊥ b)", "relative_intensity": 1, "raman_active": false, "kinetic_energy": "O 89%", "motion": "bends Mo₄Sb₂O₁₈ groups"}, {"frequency_cm-1": 341, "symmetry": "Ag", "relative_intensity": null, "raman_active": true, "kinetic_energy": "O 95%", "motion": "bends Mo₄Sb₂O₁₈ groups"}, {"frequency_cm-1": 343, "symmetry": "Au (∥ b)", "relative_intensity": 0, "raman_active": false, "kinetic_energy": "O 85%", "motion": "bends Mo₄Sb₂O₁₈ groups"}, {"frequency_cm-1": 344, "symmetry": "Bg", "relative_intensity": null, "raman_active": true, "kinetic_energy": "O 88%", "motion": "bends Mo₄Sb₂O₁₈ groups"}, {"frequency_cm-1": 346, "symmetry": "Bu (⊥ b)", "relative_intensity": 0, "raman_active": false, "kinetic_energy": "O 74%, Mo 20%", "motion": "bends Mo₄Sb₂O₁₈ groups"}, {"frequency_cm-1": 349, "symmetry": "Bg", "relative_intensity": null, "raman_active": true, "kinetic_energy": "O 85%", "motion": "bends Mo₄Sb₂O₁₈ groups"}, {"frequency_cm-1": 351, "symmetry": "Ag", "relative_intensity": null, "raman_active": true, "kinetic_energy": "O 78%, Mo 17%", "motion": "bends Mo₄Sb₂O₁₈ groups"}, {"frequency_cm-1": 359, "symmetry": "Au (∥ b)", "relative_intensity": 0, "raman_active": false, "kinetic_energy": "O 88%", "motion": "bends Mo₄Sb₂O₁₈ groups"}, {"frequency_cm-1": 362, "symmetry": "Bu (⊥ b)", "relative_intensity": 0, "raman_active": false, "kinetic_energy": "O 90%", "motion": "bends Mo₄Sb₂O₁₈ groups"}, {"frequency_cm-1": 365, "symmetry": "Ag", "relative_intensity": null, "raman_active": true, "kinetic_energy": "O 91%", "motion": "bends Mo₄Sb₂O₁₈ groups"}, {"frequency_cm-1": 365, "symmetry": "Au (∥ b)", "relative_intensity": 1, "raman_active": false, "kinetic_energy": "O 93%", "motion": "bends Mo₄Sb₂O₁₈ groups"}, {"frequency_cm-1": 366, "symmetry": "Bg", "relative_intensity": null, "raman_active": true, "kinetic_energy": "O 82%", "motion": "bends Mo₄Sb₂O₁₈ groups"}, {"frequency_cm-1": 373, "symmetry": "Ag", "relative_intensity": null, "raman_active": true, "kinetic_energy": "O 89%", "motion": "bends Mo₄Sb₂O₁₈ groups"}, {"frequency_cm-1": 376, "symmetry": "Bu (⊥ b)", "relative_intensity": 1, "raman_active": false, "kinetic_energy": "O 90%", "motion": "bends Mo₄Sb₂O₁₈ groups"}, {"frequency_cm-1": 378, "symmetry": "Bg", "relative_intensity": null, "raman_active": true, "kinetic_energy": "O 91%", "motion": "bends Mo₄Sb₂O₁₈ groups"}, {"frequency_cm-1": 384, "symmetry": "Ag", "relative_intensity": null, "raman_active": true, "kinetic_energy": "O 89%", "motion": "bends Mo₄Sb₂O₁₈ groups"}, {"frequency_cm-1": 390, "symmetry": "Au (∥ b)", "relative_intensity": 0, "raman_active": false, "kinetic_energy": "O 79%, Mo 15%", "motion": "bends Mo₄Sb₂O₁₈ groups"}, {"frequency_cm-1": 398, "symmetry": "Bu (⊥ b)", "relative_intensity": 25, "raman_active": false, "kinetic_energy": "O 87%", "motion": "bends Mo₄Sb₂O₁₈ groups"}, {"frequency_cm-1": 404, "symmetry": "Au (∥ b)", "relative_intensity": 8, "raman_active": false, "kinetic_energy": "O 89%", "motion": "bends Mo₄Sb₂O₁₈ groups"}, {"frequency_cm-1": 414, "symmetry": "Bg", "relative_intensity": null, "raman_active": true, "kinetic_energy": "O 93%", "motion": "stretches Sb–O"}, {"frequency_cm-1": 416, "symmetry": "Ag", "relative_intensity": null, "raman_active": true, "kinetic_energy": "O 92%", "motion": "stretches Sb–O"}, {"frequency_cm-1": 480, "symmetry": "Bu (⊥ b)", "relative_intensity": 13, "raman_active": false, "kinetic_energy": "O 94%", "motion": "stretches Sb–O"}, {"frequency_cm-1": 485, "symmetry": "Au (∥ b)", "relative_intensity": 15, "raman_active": false, "kinetic_energy": "O 89%", "motion": "stretches Sb–O"}, {"frequency_cm-1": 518, "symmetry": "Bg", "relative_intensity": null, "raman_active": true, "kinetic_energy": "O 96%", "motion": "stretches Sb–O antisymmetrically"}, {"frequency_cm-1": 522, "symmetry": "Ag", "relative_intensity": null, "raman_active": true, "kinetic_energy": "O 97%", "motion": "stretches Sb–O antisymmetrically"}, {"frequency_cm-1": 574, "symmetry": "Bu (⊥ b)", "relative_intensity": 56, "raman_active": false, "kinetic_energy": "O 88%", "motion": "stretches Sb–O"}, {"frequency_cm-1": 583, "symmetry": "Au (∥ b)", "relative_intensity": 1, "raman_active": false, "kinetic_energy": "O 89%", "motion": "stretches Sb–O"}, {"frequency_cm-1": 622, "symmetry": "Bg", "relative_intensity": null, "raman_active": true, "kinetic_energy": "O 97%", "motion": "stretches Sb–O"}, {"frequency_cm-1": 625, "symmetry": "Ag", "relative_intensity": null, "raman_active": true, "kinetic_energy": "O 96%", "motion": "stretches Sb–O"}, {"frequency_cm-1": 750, "symmetry": "Bg", "relative_intensity": null, "raman_active": true, "kinetic_energy": "O 82%, Mo 18%", "motion": "stretches Mo–O"}, {"frequency_cm-1": 752, "symmetry": "Bu (⊥ b)", "relative_intensity": 48, "raman_active": false, "kinetic_energy": "O 82%, Mo 17%", "motion": "stretches Mo–O"}, {"frequency_cm-1": 754, "symmetry": "Ag", "relative_intensity": null, "raman_active": true, "kinetic_energy": "O 82%, Mo 18%", "motion": "stretches Mo–O"}, {"frequency_cm-1": 767, "symmetry": "Au (∥ b)", "relative_intensity": 26, "raman_active": false, "kinetic_energy": "O 83%, Mo 16%", "motion": "stretches Mo–O"}, {"frequency_cm-1": 808, "symmetry": "Bg", "relative_intensity": null, "raman_active": true, "kinetic_energy": "O 81%, Mo 19%", "motion": "stretches Mo–O antisymmetrically"}, {"frequency_cm-1": 808, "symmetry": "Bu (⊥ b)", "relative_intensity": 6, "raman_active": false, "kinetic_energy": "O 81%, Mo 19%", "motion": "stretches Mo–O antisymmetrically"}, {"frequency_cm-1": 819, "symmetry": "Ag", "relative_intensity": null, "raman_active": true, "kinetic_energy": "O 79%, Mo 21%", "motion": "stretches Mo–O antisymmetrically"}, {"frequency_cm-1": 824, "symmetry": "Au (∥ b)", "relative_intensity": 8, "raman_active": false, "kinetic_energy": "O 84%, Mo 16%", "motion": "stretches Mo–O"}, {"frequency_cm-1": 840, "symmetry": "Bu (⊥ b)", "relative_intensity": 84, "raman_active": false, "kinetic_energy": "O 82%, Mo 17%", "motion": "stretches Mo–O antisymmetrically"}, {"frequency_cm-1": 840, "symmetry": "Au (∥ b)", "relative_intensity": 2, "raman_active": false, "kinetic_energy": "O 82%, Mo 18%", "motion": "stretches Mo–O antisymmetrically"}, {"frequency_cm-1": 841, "symmetry": "Ag", "relative_intensity": null, "raman_active": true, "kinetic_energy": "O 83%, Mo 17%", "motion": "stretches Mo–O antisymmetrically"}, {"frequency_cm-1": 847, "symmetry": "Bg", "relative_intensity": null, "raman_active": true, "kinetic_energy": "O 80%, Mo 20%", "motion": "stretches Mo–O antisymmetrically"}, {"frequency_cm-1": 854, "symmetry": "Bu (⊥ b)", "relative_intensity": 6, "raman_active": false, "kinetic_energy": "O 82%, Mo 18%", "motion": "stretches Mo–O antisymmetrically"}, {"frequency_cm-1": 856, "symmetry": "Ag", "relative_intensity": null, "raman_active": true, "kinetic_energy": "O 83%, Mo 16%", "motion": "stretches Mo–O"}, {"frequency_cm-1": 857, "symmetry": "Bg", "relative_intensity": null, "raman_active": true, "kinetic_energy": "O 82%, Mo 18%", "motion": "stretches Mo–O antisymmetrically"}, {"frequency_cm-1": 857, "symmetry": "Bu (⊥ b)", "relative_intensity": 56, "raman_active": false, "kinetic_energy": "O 81%, Mo 19%", "motion": "stretches Mo–O antisymmetrically"}, {"frequency_cm-1": 861, "symmetry": "Bg", "relative_intensity": null, "raman_active": true, "kinetic_energy": "O 79%, Mo 21%", "motion": "stretches Mo–O antisymmetrically"}, {"frequency_cm-1": 878, "symmetry": "Bg", "relative_intensity": null, "raman_active": true, "kinetic_energy": "O 82%, Mo 18%", "motion": "stretches Mo–O antisymmetrically"}, {"frequency_cm-1": 883, "symmetry": "Bu (⊥ b)", "relative_intensity": 45, "raman_active": false, "kinetic_energy": "O 80%, Mo 20%", "motion": "stretches Mo–O antisymmetrically"}, {"frequency_cm-1": 883, "symmetry": "Ag", "relative_intensity": null, "raman_active": true, "kinetic_energy": "O 81%, Mo 18%", "motion": "stretches Mo–O antisymmetrically"}, {"frequency_cm-1": 883, "symmetry": "Au (∥ b)", "relative_intensity": 0, "raman_active": false, "kinetic_energy": "O 85%, Mo 15%", "motion": "stretches Mo–O antisymmetrically"}, {"frequency_cm-1": 897, "symmetry": "Au (∥ b)", "relative_intensity": 100, "raman_active": false, "kinetic_energy": "O 83%, Mo 16%", "motion": "stretches Mo–O antisymmetrically"}, {"frequency_cm-1": 929, "symmetry": "Ag", "relative_intensity": null, "raman_active": true, "kinetic_energy": "O 90%", "motion": "stretches Mo–O"}, {"frequency_cm-1": 949, "symmetry": "Bu (⊥ b)", "relative_intensity": 14, "raman_active": false, "kinetic_energy": "O 96%", "motion": "stretches Mo–O symmetrically"}, {"frequency_cm-1": 949, "symmetry": "Bg", "relative_intensity": null, "raman_active": true, "kinetic_energy": "O 96%", "motion": "stretches Mo–O symmetrically"}, {"frequency_cm-1": 953, "symmetry": "Au (∥ b)", "relative_intensity": 1, "raman_active": false, "kinetic_energy": "O 92%", "motion": "stretches Mo–O"}, {"frequency_cm-1": 962, "symmetry": "Ag", "relative_intensity": null, "raman_active": true, "kinetic_energy": "O 95%", "motion": "stretches Mo–O"}, {"frequency_cm-1": 966, "symmetry": "Bu (⊥ b)", "relative_intensity": 0, "raman_active": false, "kinetic_energy": "O 99%", "motion": "stretches Mo–O symmetrically"}, {"frequency_cm-1": 970, "symmetry": "Au (∥ b)", "relative_intensity": 0, "raman_active": false, "kinetic_energy": "O 98%", "motion": "stretches Mo–O symmetrically"}, {"frequency_cm-1": 970, "symmetry": "Bg", "relative_intensity": null, "raman_active": true, "kinetic_energy": "O 99%", "motion": "stretches Mo–O symmetrically"}, {"frequency_cm-1": 989, "symmetry": "Ag", "relative_intensity": null, "raman_active": true, "kinetic_energy": "O 93%", "motion": "stretches Mo–O"}, {"frequency_cm-1": 995, "symmetry": "Au (∥ b)", "relative_intensity": 0, "raman_active": false, "kinetic_energy": "O 85%", "motion": "stretches Mo–O antisymmetrically"}]}, "structure": {"cell": {"a": 12.914, "b": 14.119, "c": 10.712, "beta": 123.86}, "sites": [["Y", "4e", 0, 0.1258, 0.25], ["Y", "4e", 0, 0.6714, 0.25], ["Mo", "8f", 0.1533, 0.1067, 0.0267], ["Mo", "8f", 0.2464, 0.1879, 0.6957], ["Sb", "8f", 0.135, 0.4822, 0.5343], ["O", "8f", 0.0182, 0.4416, 0.6011], ["O", "8f", 0.0806, 0.0147, 0.899], ["O", "8f", 0.0831, 0.2141, 0.9341], ["O", "8f", 0.1176, 0.263, 0.2729], ["O", "8f", 0.1343, 0.0883, 0.176], ["O", "8f", 0.1402, 0.1648, 0.5046], ["O", "8f", 0.1791, 0.269, 0.7549], ["O", "8f", 0.1876, 0.4085, 0.9231], ["O", "8f", 0.2133, 0.4232, 0.2013]], "relaxed_in": "r²SCAN", "starting_structure": "a calculated one from the Materials Project"}, "ground_state": {"method": "r²SCAN", "program": "dft", "energy_above_hull_meV_per_atom": 0, "magnetic_order": "none"}, "notes_on_the_results": {"notes": ["The second strongest line, at 840 cm⁻¹, is 84% as strong as the strongest, so a small error could make them change places.", "The Born charges, as means over directions and each element's atoms, are 5.07 for Y, 4.16 for Mo, 3.68 for Sb and −1.90 for O. A line's dipole needn't follow from the mean Born charges, since their principal values run from 2.65 to 5.04 for Sb and from −4.71 to −0.64 for O."]}, "run_times": {"this_property": ["r²SCAN DFPT Γ-point phonons, permittivity and Born charges with their ground state (52 atoms, 18 k-points, further k-points of its own for the field's response): 5.3 min on 16 vCPUs (AMD EPYC)."]}}